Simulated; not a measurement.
{"series": "Capture at the levels of Al_Ga–N_O in β-Ga₂O₃", "what_changes": "the charge", "about": "These values are gathered from the members' own records, and the series may have further members that aren't given here. A pair of members is compared in the methods that have both. The methods disagree on it if two put it in opposite orders, each by more than any stated margin, and it's otherwise too close to tell if one is within that margin. Signs are counted likewise. A percentage is null where the mean size is within the margin. Agreement between methods doesn't show that they're right.", "quantities": [{"quantity": "the level above the valence band, in eV", "methods_and_checks": ["DFT, in supercells of 120 to 224 sites, with the screened hybrid HSE06, r²SCAN with 1/ε∞ of exact exchange (DD-r²SCAN), the middle-range hybrid HISS and plain r²SCAN. Each has its own band edges and its own curves, along the line between the two charges' minima. A small v is a vacancy. HSE06's levels passed their lab check, missing 55 measured ones, mostly in Si, Ge and GaN, by 0.13 eV on average (10% of the gap), while HISS's and r²SCAN's failed it. HSE06's differences within a host missed by 0.14 eV, nearly their own mean size, its only three in oxides were about 0.4 eV too shallow, and no gate oxide or silicon nitride was checked."], "members": [{"member": "(+2/+1)", "note": "It lies on site 2 of Ga's 2 kinds (6 O at a mean 2.00 Å in the crystal) and site 3 of O's 3 kinds (3 Ga at a mean 1.87 Å in the crystal). +2 is never the stable charge. Its own record has further notes. It's outside the gap in r²SCAN.", "HSE06": 0.35, "DD-r²SCAN": 1.1, "HISS": 0.99, "r²SCAN": -0.47}, {"member": "(+1/0)", "note": "It lies on site 2 of Ga's 2 kinds (6 O at a mean 2.00 Å in the crystal) and site 3 of O's 3 kinds (3 Ga at a mean 1.87 Å in the crystal). Its own record has further notes.", "HSE06": 1.64, "DD-r²SCAN": 2.05, "HISS": 2.13, "r²SCAN": 0.58}], "agreement": {"margin": 0.03, "all methods": {"on_each_pair's_order": {"disagree": 0}}, "DD-r²SCAN against HSE06": {"on_each_member's_sign": {"disagree": 0}, "on_each_pair's_order": {"disagree": 0}, "mean_difference": 0.58, "mean_absolute_difference_as_percent_of_the_mean_size": 58.3, "mean_absolute_difference_in_changes_between_members_as_percent_of_their_mean_size": 26.4}, "HISS against HSE06": {"on_each_member's_sign": {"disagree": 0}, "on_each_pair's_order": {"disagree": 0}, "mean_difference": 0.565, "mean_absolute_difference_as_percent_of_the_mean_size": 56.8, "mean_absolute_difference_in_changes_between_members_as_percent_of_their_mean_size": 11.6}, "r²SCAN against HSE06": {"on_each_pair's_order": {"disagree": 0}, "mean_difference": -0.94, "mean_absolute_difference_as_percent_of_the_mean_size": 94.5, "mean_absolute_difference_in_changes_between_members_as_percent_of_their_mean_size": 18.6}}}, {"quantity": "the mean of the two charges' relaxation energies, in eV", "methods_and_checks": ["DFT, in supercells of 120 to 224 sites, with the screened hybrid HSE06, r²SCAN with 1/ε∞ of exact exchange (DD-r²SCAN), the middle-range hybrid HISS and plain r²SCAN. Each has its own band edges and its own curves, along the line between the two charges' minima. A small v is a vacancy. These missed their lab check: 20 in HSE06, mostly in GaN, were too large by 0.17 eV on average (53% of their mean), as an offset and not a factor, though changes within a host were good to 28%."], "members": [{"member": "(+2/+1)", "note": "It lies on site 2 of Ga's 2 kinds (6 O at a mean 2.00 Å in the crystal) and site 3 of O's 3 kinds (3 Ga at a mean 1.87 Å in the crystal). +2 is never the stable charge. Its own record has further notes. HSE06's, DD-r²SCAN's and r²SCAN's rest on an extended curve.", "HSE06": 1.58, "DD-r²SCAN": 1.79, "HISS": 1.82}, {"member": "(+1/0)", "note": "It lies on site 2 of Ga's 2 kinds (6 O at a mean 2.00 Å in the crystal) and site 3 of O's 3 kinds (3 Ga at a mean 1.87 Å in the crystal). Its own record has further notes. HSE06's, DD-r²SCAN's, HISS's and r²SCAN's rest on an extended curve.", "HSE06": 3.11, "DD-r²SCAN": 3.38, "HISS": 3.68, "r²SCAN": 2.51}]}, {"quantity": "the classical barrier to capturing an electron, in eV, where the level is in the gap and the curves give one under 2.5", "methods_and_checks": ["DFT, in supercells of 120 to 224 sites, with the screened hybrid HSE06, r²SCAN with 1/ε∞ of exact exchange (DD-r²SCAN), the middle-range hybrid HISS and plain r²SCAN. Each has its own band edges and its own curves, along the line between the two charges' minima. A small v is a vacancy. These missed their lab check: half of 16 in HSE06 were 0.12 to 2.3 eV where the measured activation energy is under 0.09, so a high one doesn't show that the real capture is slow."], "members": [{"member": "(+2/+1)", "note": "It lies on site 2 of Ga's 2 kinds (6 O at a mean 2.00 Å in the crystal) and site 3 of O's 3 kinds (3 Ga at a mean 1.87 Å in the crystal). +2 is never the stable charge. Its own record has further notes."}, {"member": "(+1/0)", "note": "It lies on site 2 of Ga's 2 kinds (6 O at a mean 2.00 Å in the crystal) and site 3 of O's 3 kinds (3 Ga at a mean 1.87 Å in the crystal). Its own record has further notes. DD-r²SCAN's, HISS's and r²SCAN's rest on an extended curve.", "DD-r²SCAN": 0.08}]}, {"quantity": "the classical barrier to capturing a hole, in eV, where the level is in the gap and the curves give one under 2.5", "methods_and_checks": ["DFT, in supercells of 120 to 224 sites, with the screened hybrid HSE06, r²SCAN with 1/ε∞ of exact exchange (DD-r²SCAN), the middle-range hybrid HISS and plain r²SCAN. Each has its own band edges and its own curves, along the line between the two charges' minima. A small v is a vacancy. These missed their lab check: half of 16 in HSE06 were 0.12 to 2.3 eV where the measured activation energy is under 0.09, so a high one doesn't show that the real capture is slow."], "members": [{"member": "(+2/+1)", "note": "It lies on site 2 of Ga's 2 kinds (6 O at a mean 2.00 Å in the crystal) and site 3 of O's 3 kinds (3 Ga at a mean 1.87 Å in the crystal). +2 is never the stable charge. Its own record has further notes. DD-r²SCAN's and HISS's rest on an extended curve.", "DD-r²SCAN": 0.05, "HISS": 0.09}, {"member": "(+1/0)", "note": "It lies on site 2 of Ga's 2 kinds (6 O at a mean 2.00 Å in the crystal) and site 3 of O's 3 kinds (3 Ga at a mean 1.87 Å in the crystal). Its own record has further notes.", "DD-r²SCAN": 0.02, "HISS": 0.07}]}]}